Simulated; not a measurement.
{"formula": "Sr5Au2Bi5", "space_group": "C2/m", "property": "plasma frequency and Fermi velocity", "method": {"name": "r²SCAN+rVV10", "program": "The DFT code and BoltzTraP2 26.3.1", "known_error": "In our tests on 28 metals, its plasma frequencies missed the measured ones by 13% in the median and were mostly too high, most of all in the magnets Fe and FeSn, at 1.7 and 2.6 times the measured."}, "notes": ["BoltzTraP2 interpolated the bands from 2974 irreducible k-points. The sums over the Fermi surface are at 300 K, without spin–orbit coupling. The plasma frequency is Drude's, unscreened. All electrons are taken to have one mean free path λ, which isn't calculated. Correlations that make electrons heavier are left out."], "values": {"plasma_frequency_eV": 2.19, "rms_fermi_velocity_1e5_m_per_s": 4.04, "resistivity_times_mean_free_path_1e-16_ohm_m2": 45.5, "lowest_plasma_frequency_eV": 1.32, "highest_plasma_frequency_eV": 3.2, "resistivity_times_mean_free_path_along_best_axis_1e-16_ohm_m2": 21.5, "resistivity_times_mean_free_path_along_worst_axis_1e-16_ohm_m2": 103}, "structure": {"cell": {"a": 17.237, "b": 4.735, "c": 12.807, "beta": 131.46}, "sites": [["Sr", "2a", 0, 0, 0], ["Sr", "4i", 0.1066, 0, 0.4093], ["Sr", "4i", 0.1929, 0, 0.8153], ["Au", "4i", 0.3616, 0, 0.7499], ["Bi", "2d", 0, 0.5, 0.5], ["Bi", "4i", 0.2545, 0, 0.3214], ["Bi", "4i", 0.4326, 0, 0.1411]], "relaxed_in": "r²SCAN+rVV10", "starting_structure": "a calculated one from the Alexandria database"}, "ground_state": {"method": "r²SCAN+rVV10", "program": "dft", "energy_above_hull_meV_per_atom": 32, "magnetic_order": "none"}, "notes_on_the_results": {"notes": ["The plasma frequency is 3.20 eV at 3° from c, 1.55 along b and 1.32 at 3° from the normal to the bc plane, with a root mean square of 2.19. On their own k-mesh, these sums have 0.37 states per eV and atom at the Fermi level.", "The resistivity times λ is 21.5 × 10⁻¹⁶ Ω m² at 2° from c, 102 at 2° from the normal to the bc plane and 103 along b, with a harmonic mean of 45.5."]}, "run_times": {"this_property": ["r²SCAN+rVV10 single point with band energies, 10 runs (12 atoms, 120 k-points): from 18 s (bands at 55 k-points) to 82 s (bands at 1,130 k-points) on 16 vCPUs, summing to 7.6 min.", "BoltzTraP2, band interpolation and Boltzmann transport, 5 runs (12 atoms, 4 bands): from 2 s (55 irreducible k-points) to 42 s (2,974 irreducible k-points) on 4 vCPUs (AMD EPYC), summing to 56 s.", "Together these used 2.1 vCPU-hours."]}}